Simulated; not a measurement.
{"formula": "Ti4TaIn", "space_group": "C2/m", "property": "relaxed structure and formation energy", "method": {"name": "r²SCAN", "program": "dft", "known_error": "On alloys and other crystals with few anions or none in our tests, it missed measured formation enthalpies by 0.05 eV per atom and volumes by 1.5% on average. Its competing phases and elements may have used any of our builds. Put on one zero, their energies agreed within 0.13 meV per atom in nine of ten, but about one magnetic run in fifty ended in another state."}, "notes": ["A learned potential took the relaxation's first steps, and DFT finished it. No distortion of lower symmetry was looked for, except any that an order of spins or orbitals brings, so the crystal may be unstable against one.", "The values with spin–orbit coupling rest on a further run, with no atom moved and the spins started along c. All the others leave it out.", "The hull is built from a list of measured and predicted phases of these elements, in the same method. Most of those were relaxed by a learned potential and then loosely by DFT, which in a few left the potential's cell as it was.", "In our tests the cohesive energies of 22 transition metals missed by 0.4 eV per atom on average, and a compound carries its elements' errors in proportion.", "The states at the Fermi level are averaged over about 0.1 eV.", "A label such as Ti1 counts that element's sites, in the structure's order.", "The formation energy is relative to ω-Ti (lower in r²SCAN than its usual form), bcc Ta and tetragonal In.", "Our list of phases has no other structure of this formula, so none was compared.", "r²SCAN can give a metal moments that are too large, or that the real one lacks, and can choose the wrong order."], "caution": "Some of these results are doubtful; see the notes after them.", "values": {"formation_energy_eV_per_atom": -0.083, "energy_above_hull_meV_per_atom": 50, "cohesive_energy_eV_per_atom": 4.93, "band_gap_eV": 0.0, "states_at_fermi_level_per_eV_per_atom": 1.02, "unenhanced_sommerfeld_coefficient_mJ_per_K2_per_mol_of_atoms": 2.4, "density_g_per_cm3": 7.52, "volume_Å3_per_atom": 17.93, "magnetic_order": "antiferromagnetic", "kind_of_order_is_decided_in_this_method": true, "net_moment_μB_per_formula_unit": 0.0, "formation_energy_with_spin_orbit_eV_per_atom": -0.086, "band_gap_with_spin_orbit_eV": 0.0, "states_at_fermi_level_with_spin_orbit_per_eV_per_atom": 1.03, "dimensions_of_bonding": 3, "is_polar": false, "nearest_neighbours_Å": {"Ti–Ti": 2.76, "Ti–Ta": 2.84, "Ti–In": 2.91}, "neighbours": {"Ti1": "7 Ti at 2.76 to 3.31 Å, 3 Ta (2 at 2.86 and 1 at 3.10 Å) and 2 In at 2.91 Å", "Ti2": "2 Ta at 2.84 Å, 7 Ti at 2.85 to 3.31 Å and 3 In (2 at 2.92 and 1 at 3.10 Å)", "Ta": "10 Ti (4 at 2.84, 4 at 2.86 and 2 at 3.10 Å), 2 In at 3.19 Å and 2 Ta at 3.59 Å", "In": "10 Ti (4 at 2.91, 4 at 2.92 and 2 at 3.10 Å) and 2 Ta at 3.19 Å"}, "shortest_distances_of_other_pairs_Å": {"In–In": 3.59}, "lowest_mixture_of_other_formulas": [{"formula": "Ti3In", "space_group": "I4/mmm", "share_of_atoms": 0.667, "formation_energy_eV_per_atom": -0.197, "structure_is_from": "the Materials Project"}, {"formula": "Ta", "space_group": "P-42_1m", "share_of_atoms": 0.167, "formation_energy_eV_per_atom": -0.01, "lies_below_the_elements_reference": true, "structure_is_from": "the Materials Project"}, {"formula": "Ti", "share_of_atoms": 0.167}], "energy_above_that_mixture_meV_per_atom": 50}, "structure": {"cell": {"a": 9.935, "b": 3.591, "c": 6.387, "beta": 109.18}, "sites": [["Ti", "4i", 0.3299, 0, 0.1551], ["Ti", "4i", 0.3309, 0, 0.6746], ["Ta", "2a", 0, 0, 0], ["In", "2c", 0, 0, 0.5]], "relaxed_in": "r²SCAN", "before_relaxation": {"source": "a calculated one from the Alexandria database", "space_group": "C2/m", "cell": {"a": 9.918, "b": 3.584, "c": 6.394, "beta": 109.03}, "sites": [["Ti", "4i", 0.3278, 0, 0.1546], ["Ti", "4i", 0.3313, 0, 0.6767], ["Ta", "2a", 0, 0, 0], ["In", "2c", 0, 0, 0.5]]}}, "notes_on_the_results": {"notes": ["In its magnetic order, a distortion strains the crystal by up to 0.3%, which is averaged out in the structure that is given."]}, "run_times": {"relaxation_and_ground_state": ["The learned potential PET-MAD, first guess at the structure, which DFT may not use (6 atoms): 14 s on 4 vCPUs (Intel Xeon).", "r²SCAN single point, 3 runs (6 atoms): from 12 s (100 k-points, spin-polarised) to 24 s (450 k-points, spin-polarised, light settings) on 4 vCPUs (AMD EPYC), summing to 49 s.", "r²SCAN single point, 15 runs (spin-polarised): from 9 s (6 atoms, 512 k-points, light settings) to 2.8 min (24 atoms, 144 k-points, light settings) on 16 vCPUs, summing to 7.7 min.", "r²SCAN relaxation, 2 runs (spin-polarised): 24 s (6 atoms, 392 k-points, 6 steps) and 79 s (12 atoms, 210 k-points, 8 steps) on 16 vCPUs (AMD EPYC).", "r²SCAN single point, 4 runs (spin-polarised, light settings): from 38 s (12 atoms, 270 k-points) to 90 s (12 atoms, 240 k-points) on 16 vCPUs (AMD EPYC), summing to 4.6 min.", "r²SCAN single point with band energies (12 atoms, 432 k-points, bands at 569 k-points, spin-polarised): 99 s on 16 vCPUs (AMD EPYC).", "r²SCAN single point with density of states (12 atoms, 96 k-points, 768-point k-mesh for the density of states, spin-polarised): 32 s on 16 vCPUs (AMD EPYC).", "r²SCAN+SOC single point with density of states (12 atoms, 96 k-points, 768-point k-mesh for the density of states): 2.3 min on 16 vCPUs (AMD EPYC).", "Together these used 5.0 vCPU-hours."]}}